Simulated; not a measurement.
{"formula": "GdScS2I2", "space_group": "Pmm2", "property": "effective masses", "method": {"name": "r²SCAN+rVV10 without spin–orbit coupling or phonons, as the bare bands' conductivity masses, averaged over each edge's carriers at 300 K", "program": "The DFT code and BoltzTraP2 26.3.1", "known_error": "We have no test on magnets, whose masses depend strongly on the functional."}, "notes": ["The layers lie in the ab plane.", "A carrier's mass is the harmonic mean over directions.", "The distance to the next band is the least at one k-point, among the states within 0.1 eV of the edge.", "Spin–orbit coupling on its heavy atoms can change the masses markedly.", "The moments are held in their order, which a real crystal may have lost at 300 K. Another order, even of nearly the same energy, can halve or double a heavy mass.", "The remaining notes are on the crystal's structure and ground state.", "The gap in r²SCAN+rVV10 is typically 20 to 30% too narrow, by our tests.", "With spin–orbit coupling a gap in r²SCAN+rVV10 is usually too narrow, so it needn't be nearer the real one than the gap without.", "r²SCAN+rVV10 can choose the wrong magnetic order, or give one to a crystal that really has none."], "values": {"electron_mass_mₑ": 1.7, "electron_masses_by_direction_mₑ": {"along b": 0.92, "along a": 1.7, "along c": 14}, "electron_mass_within_layers_mₑ": 1.2, "electron_density_of_states_mass_mₑ": 3.2, "effective_density_of_conduction_states_at_300_K_per_cm3": 1.5e+20, "distance_to_the_next_conduction_band_of_its_spin_eV": 0.05, "hole_mass_mₑ": 0.69, "hole_masses_by_direction_mₑ": {"along a": 0.35, "along c": 1.2, "along b": 1.5}, "hole_mass_within_layers_mₑ": 0.57, "hole_density_of_states_mass_mₑ": 0.9, "effective_density_of_valence_states_at_300_K_per_cm3": 2.1e+19, "distance_to_the_next_valence_band_of_its_spin_eV": 0.1}, "structure": {"cell": {"a": 4.057, "b": 5.223, "c": 9.136}, "sites": [["Gd", "1a", 0, 0, 0], ["Sc", "1d", 0.5, 0.5, 0.2399], ["S", "1b", 0, 0.5, 0.0628], ["S", "1c", 0.5, 0, 0.2033], ["I", "1b", 0, 0.5, 0.4666], ["I", "1c", 0.5, 0, 0.7514]], "relaxed_in": "r²SCAN+rVV10", "starting_structure": "a calculated one from the Open Quantum Materials Database"}, "ground_state": {"method": "r²SCAN+rVV10", "program": "dft", "energy_above_hull_meV_per_atom": 36, "magnetic_order": "antiferromagnetic"}, "notes_on_the_results": {"notes": ["The magnetic cell is twice as large as the crystal's primitive cell. That folds the bands, so the next band can be the same one, brought from another wavevector."]}, "run_times": {"this_property": ["r²SCAN+rVV10 single point with band energies, 7 runs (12 atoms, 96 k-points, spin-polarised): from 24 s (bands at 1 k-point) to 2.4 min (bands at 320 k-points) on 16 vCPUs, summing to 9.9 min.", "BoltzTraP2, band interpolation and Boltzmann transport (12 atoms, 14 bands, 604 irreducible k-points): 16 s on 4 vCPUs (AMD EPYC).", "Together these used 2.7 vCPU-hours."]}}